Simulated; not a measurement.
{"formula": "Si", "space_group": "Fd-3m", "property": "a dopant's or impurity's charge states, levels and formation energy", "of": {"defect": "W on Si's site"}, "series": ["Guests on Si's site in Si (Fd-3m)", "W on Si's site in different crystals"], "results": {"r²SCAN": {"method": {"name": "r²SCAN supercell at one k-point, searched from several starting structures in PBEsol, corrected for its size, and set against HSE06's band edges, with the energies of the states that are stable or nearly so from a larger supercell of 128 atoms at four k-points", "program": "VASP 6.6.1 for the supercells and the alignment of the band edges, and our DFT code for the host's permittivities, gap in HSE06 and competing phases, with our own scripts for the search, the relaxations and the size correction", "known_error": "As it's run here, against 33 measured levels of 4d and 5d metals on a site (21 in Si or Ge), this method was 0.18 eV off on average, or 14% of the gap (35% at worst), and mostly too high, where guessing mid-gap is 26% off. Any that it didn't find in the gap (5) count as at its edge. That passed our mark. The tests of the method as it's run here weren't blind: the calculation, and our rules for which values count, were refined after results on those cases had been seen, though nothing was fitted to them. Formation energies were checked only for 8 interstitial 3d metals in Si, and were 0.43 eV (16%) from measured ones on average, and mostly too low.", "formation_energies": "They are VASP's, all lowered by 0.07 eV, which is our DFT code's difference from it on single points at a charge of 0, each with its own elements. That is because VASP's PAW files here are lighter."}, "values": {"host_band_gap_in_HSE06_eV": 1.14, "stable_charges": [0, -1], "further_charges_may_be_stable": true, "transition_levels": [{"charges": "0/-1", "above_valence_band_eV": 1.09, "below_conduction_band_eV": 0.05}], "formation_energy_with_fermi_level_at_valence_band_top_eV": {"+2": 5.29, "+1": 4.84, "0": 4.53, "-1": 5.62, "-2": 7.13}, "formation_energy_with_fermi_level_in_mid_gap_eV": 4.53, "growth_for_these_energies": {"favours_the_defect": "most", "chemical_potentials_from_elements_at_0_K_eV": {"W": -0.93, "Si": 0.0}, "in_equilibrium_with": ["solid WSi₂ from the Materials Project"]}, "unpaired_electrons": {"0": 2, "-1": 1}}, "bader_charges": {"method": "Bader's partition of r²SCAN's density in our DFT code, on VASP's structures and spins, in units of e. They are usually much smaller than formal charges.", "doubt": "For this defect, or for many in silicon, our DFT code warned of the partition, or left some electrons in basins without a nucleus. So all these charges may be far off.", "by_the_cell's_charge": {"0": {"guest": 0.18, "atom_that_it_replaces": 0.0, "nearest_neighbours": [{"element": "Si", "count": 4, "mean_charge": 0.01, "in_the_perfect_crystal": 0.0}]}, "−1": {"guest": 0.06, "atom_that_it_replaces": 0.0, "nearest_neighbours": [{"element": "Si", "count": 4, "mean_charge": 0.14, "in_the_perfect_crystal": 0.0}]}}}, "second_code": {"method": "Our DFT code repeated the stable states in r²SCAN as single points on VASP's structures and spins, with its own PAW files and its own energies of the elements. It then searched each for a lower electronic state, with the spin free and the atoms held. The structures, the band edges, any change in a larger supercell and any hydrogen-like estimate are taken from the first calculation, so those aren't checked.", "levels_above_valence_band": {"(0/−1)": {"VASP_eV": 1.09, "dft_eV": 1.09, "difference_as_percent_of_the_gap": -0.6}}, "formation_energy_from_the_elements_in_mid_gap": {"VASP_eV": 3.67, "dft_eV": 3.6, "difference_as_percent": -2.0}, "search_by_charge": {"0": "It found no state more than 0.05 eV lower.", "−1": "It found no state more than 0.05 eV lower."}}}, "HSE06": {"method": {"name": "HSE06 supercell at one k-point, with the atoms relaxed from where r²SCAN left them after a search in PBEsol, and corrected for its size, with r²SCAN's changes of energy in a larger supercell of 128 atoms at four k-points", "program": "Our DFT code, after the semilocal runs in VASP 6.6.1, with our own scripts for the search, the relaxations and the size correction", "known_error": "As it's run here, against 33 measured levels of 4d and 5d metals on a site (21 in Si or Ge), this method was 0.12 eV off on average, or 10% of the gap (32% at worst), and mostly too high, where guessing mid-gap is 26% off. Any that it didn't find in the gap (6) count as at its edge. That passed our mark. The tests of the method as it's run here weren't blind: the calculation, and our rules for which values count, were refined after results on those cases had been seen, though nothing was fitted to them."}, "values": {"host_band_gap_eV": 1.14, "stable_charges": [0, -1], "transition_levels": [{"charges": "0/-1", "above_valence_band_eV": 1.08, "below_conduction_band_eV": 0.06}]}}, "DD-RSH-CAM": {"method": {"name": "DD-RSH-CAM supercell at one k-point, with the atoms relaxed from where r²SCAN left them after a search in PBEsol, and corrected for its size, with r²SCAN's changes of energy in a larger supercell of 128 atoms at four k-points", "program": "Our DFT code, after the semilocal runs in VASP 6.6.1, with our own scripts for the search, the relaxations and the size correction", "known_error": "As it's run here, against 31 measured levels of 4d and 5d metals on a site (21 in Si or Ge), this method was 0.17 eV off on average, or 13% of the gap (32% at worst), and mostly too high, where guessing mid-gap is 25% off. Any that it didn't find in the gap (6) count as at its edge. That passed our mark. It gave no value for 2 more. The tests of the method as it's run here weren't blind: the calculation, and our rules for which values count, were refined after results on those cases had been seen, though nothing was fitted to them."}, "values": {"host_band_gap_eV": 1.09, "stable_charges": [0, -1], "transition_levels": [{"charges": "0/-1", "above_valence_band_eV": 1.07, "below_conduction_band_eV": 0.02}]}}}, "agreement": "The functionals r²SCAN, HSE06 and DD-RSH-CAM agree that this defect can turn negative (an acceptor level), and that it is stable at a charge of 0 and −1. A level counts here however deep it is, and needn't dope the crystal. Further charges may be stable in r²SCAN. The one level that can be compared is (0/−1): r²SCAN, HSE06 and DD-RSH-CAM put it 96%, 95% and 98% of the way up their gaps, and differ by 3% of the gap. These results aren't independent: the hybrids start from r²SCAN's structures and spins, or from each other's, and try no other charge, and r²SCAN takes HSE06's band edges.", "formation_energy_from_the_elements_in_mid_gap": {"about": "The guest comes from its element at 0 K, and any atom that it replaces returns to its own, so no compound limits their chemical potentials. The Fermi level is in the middle of HSE06's gap, and each method has its own lowest charge there. The elements have r²SCAN's structures and magnetic orders in each method, but for weak moments and moves worth under 0.05 eV, and any change that r²SCAN found in a larger supercell is added in each. Unless it's noted otherwise, the r²SCAN and rev-vdW-DF2 values are VASP's, shifted by our DFT code's difference from it on single points in r²SCAN. The HSE06 value comes from the same code and supercells as its levels, with no dispersion forces. The rev-vdW-DF2 value comes from single points in VASP on r²SCAN's structures and spins, at each charge within 0.5 eV of the lowest in r²SCAN. HSE06's and rev-vdW-DF2's formation energies haven't been checked against measurements. HSE06's value rests on elemental W, and a hybrid is poorly suited to a metal with partly filled d bands.", "r²SCAN": {"program": "VASP, shifted towards our DFT code", "charge": 0, "energy_eV": 3.6}, "HSE06": {"program": "our DFT code", "charge": 0, "energy_eV": 3.84, "by_charge_with_fermi_level_at_valence_band_top_eV": {"0": 3.84, "−1": 4.92}}, "rev-vdW-DF2": {"program": "VASP, shifted towards our DFT code", "charge": 0, "energy_eV": 3.8}, "agreement": {"on_the_sign": "they agree", "spread_eV": 0.24, "spread_as_percent_of_the_mean_size": 6}}, "explaining_quantities": {"about": "These are for the first supercell, and the charges that came out stable, except those whose energy is only an estimate. Each functional relaxes from the last one's structure, and stops once it's predicted to gain under 8 meV more (16 in r²SCAN, after its first step), so distances may be a few hundredths of an Å off its own minimum, or still the last one's. One k-point can split bonds that should be equal, by as much as 6% for a soft centre in a narrow gap, and so a splitting of that size doesn't show a real distortion. A guest's move off its site may be false too. Orbitals are Kohn–Sham ones at the supercell's one k-point, which misses the band edges, and count from that functional's own valence-band top with no correction for the cell's charge, so they aren't transition levels. The nearest atoms needn't all be bonded.", "host_band_edges_on_r²SCAN's_structure_with_the_mean_potentials_aligned": {"r²SCAN": {"valence_band_top_eV": 0.0, "conduction_band_bottom_eV": 0.79}, "HSE06": {"valence_band_top_eV": -0.26, "conduction_band_bottom_eV": 0.88}}, "host_static_permittivity_in_r²SCAN_principal_values": [11.7, 11.7, 11.7], "r²SCAN": {"moments_and_shares": "within VASP's atomic spheres", "nearest_atoms_of_the_replaced_atom_Å": {"Si": [2.35, 2.35, 2.36, 2.36]}, "by_charge": {"0": {"nearest_atoms_Å": {"Si": [2.43, 2.43, 2.45, 2.46]}, "guest_off_its_site_Å": 0.09, "largest_move_of_a_host_atom_Å": 0.13, "the_cell's_moment_μB": 2, "moment_on_the_guest_μB": 1.54, "highest_filled_orbital": {"eV": -0.28, "percent_on_the_guest": 11}, "lowest_empty_orbital": {"eV": 0.92, "percent_on_the_guest": 76}}, "-1": {"no_atom_moved_in_this_functional": true, "nearest_atoms_Å": {"Si": [2.38, 2.38, 2.4, 2.4]}, "guest_off_its_site_Å": 0.06, "largest_move_of_a_host_atom_Å": 0.07, "the_cell's_moment_μB": 1, "moment_on_the_guest_μB": 0.77, "highest_filled_orbital": {"eV": 0.62, "percent_on_the_guest": 78}, "lowest_empty_orbital": {"eV": 0.99, "percent_on_the_guest": 69}}}}, "HSE06": {"moments_and_shares": "Hirshfeld's and Voronoi's, in our DFT code", "nearest_atoms_of_the_replaced_atom_Å": {"Si": [2.35, 2.35, 2.36, 2.36]}, "by_charge": {"0": {"no_atom_moved_in_this_functional": true, "nearest_atoms_Å": {"Si": [2.43, 2.43, 2.45, 2.46]}, "guest_off_its_site_Å": 0.09, "largest_move_of_a_host_atom_Å": 0.13, "the_cell's_moment_μB": 2, "moment_on_the_guest_μB": 1.56, "highest_filled_orbital": {"eV": -0.34, "percent_on_the_guest": 4}, "lowest_empty_orbital": {"eV": 1.42, "percent_on_the_guest": 30}}, "-1": {"nearest_atoms_Å": {"Si": [2.39, 2.39, 2.42, 2.42]}, "guest_off_its_site_Å": 0.06, "largest_move_of_a_host_atom_Å": 0.08, "the_cell's_moment_μB": 1, "moment_on_the_guest_μB": 0.77, "highest_filled_orbital": {"eV": 0.58, "percent_on_the_guest": 48}, "lowest_empty_orbital": {"eV": 1.5, "percent_on_the_guest": 21}}}}, "DD-RSH-CAM": {"moments_and_shares": "Hirshfeld's and Voronoi's, in our DFT code", "nearest_atoms_of_the_replaced_atom_Å": {"Si": [2.35, 2.35, 2.36, 2.36]}, "by_charge": {"0": {"nearest_atoms_Å": {"Si": [2.42, 2.42, 2.45, 2.45]}, "guest_off_its_site_Å": 0.12, "largest_move_of_a_host_atom_Å": 0.13, "the_cell's_moment_μB": 2, "moment_on_the_guest_μB": 1.59, "highest_filled_orbital": {"eV": -0.33, "percent_on_the_guest": 4}, "lowest_empty_orbital": {"eV": 1.38, "percent_on_the_guest": 31}}, "-1": {"nearest_atoms_Å": {"Si": [2.39, 2.39, 2.41, 2.42]}, "guest_off_its_site_Å": 0.06, "largest_move_of_a_host_atom_Å": 0.08, "the_cell's_moment_μB": 1, "moment_on_the_guest_μB": 0.81, "highest_filled_orbital": {"eV": 0.58, "percent_on_the_guest": 46}, "lowest_empty_orbital": {"eV": 1.44, "percent_on_the_guest": 21}}}}}, "structure": {"host": {"relaxed_in": "r²SCAN", "relaxed_by": "our DFT code", "origin_choice": 2, "cell": {"a": 5.444}, "sites": [["Si", "8a", 0.125, 0.125, 0.125]], "starting_structure": "a measured one from the Crystallography Open Database"}, "defect_in_r²SCAN": {"supercell_vectors_Å": [[8.167, -8.167, 0.0], [8.167, 0.0, 8.167], [0.0, -8.167, 8.167]], "the_16_nearest_atoms_from_the_guest_by_charge_Å": {"0": [["Si", -1.42, 1.45, 1.34], ["Si", 1.45, -1.42, 1.34], ["Si", -1.37, -1.37, -1.5], ["Si", 1.38, 1.38, -1.49], ["Si", -0.01, -2.74, 2.65], ["Si", -2.74, 0.0, 2.65], ["Si", 2.76, 0.02, 2.65], ["Si", 0.03, 2.76, 2.65], ["Si", -2.72, -2.72, -0.11], ["Si", 2.75, -2.73, -0.11], ["Si", 2.74, 2.74, -0.11], ["Si", -2.73, 2.75, -0.11], ["Si", -2.72, 0.02, -2.82], ["Si", 0.02, -2.72, -2.82], ["Si", 2.73, 0.0, -2.82], ["Si", 0.0, 2.74, -2.82]], "-1": [["Si", 1.38, -1.41, 1.33], ["Si", -1.41, 1.39, 1.31], ["Si", -1.39, -1.33, -1.43], ["Si", 1.37, 1.35, -1.44], ["Si", 2.69, 0.01, 2.67], ["Si", -0.03, 2.73, 2.68], ["Si", -2.74, 0.0, 2.67], ["Si", -0.01, -2.74, 2.69], ["Si", 2.71, -2.73, -0.09], ["Si", 2.7, 2.74, -0.08], ["Si", -2.73, -2.72, -0.08], ["Si", -2.75, 2.73, -0.09], ["Si", -0.03, -2.71, -2.77], ["Si", -0.01, 2.71, -2.77], ["Si", 2.71, 0.0, -2.8], ["Si", -2.75, 0.0, -2.79]]}}}, "notes": {"on all the methods": ["Charges from +2 to −2 were calculated, in a supercell of 54 atoms whose images lie 11.5 Å apart. There, at one mean-value k-point, away from Γ, VASP relaxed 60 defect structures with PBEsol, and then, with r²SCAN, the best at each charge that the defect held. A relaxation stops, often at its first step in the second functional, once it is predicted to gain under 4 meV more in the first or 8 meV in the second (16 after its first step), and that gain is counted. One that runs out of steps may have up to 50 meV left. The size correction (after Kumagai and Oba) uses a static permittivity of 11.7. Of the structures in PBEsol, 32 began from random distortions, at charges of +1, 0, −1 and −2, and one of these came to no usable end. Where PBEsol left other forms near the best there, the lowest few were relaxed in r²SCAN too. Next, seven in PBEsol began from the best structure of a nearby charge. Of the forms from PBEsol, the best with the guest on its site was also relaxed in r²SCAN, however high it lay, at +1. That stage found no clearly lower state that is counted.", "Only the nearest neighbours are listed, so longer bonds may be left out.", "Every value leaves out spin–orbit coupling, which in r²SCAN narrows the host's gap by 0.02 eV (2%). It is strong in the 5d shell of W, so any level or spin that involves that shell is less sure.", "The host was relaxed with its symmetry kept. On a coarser k-mesh that both codes took, VASP's gap with the supercell's PAW files differs from our DFT code's in HSE06 by +0.010 eV (+0.9%), and in DD-RSH-CAM by +0.034 eV (+3.1%).", "DD-RSH-CAM's share of exact exchange comes from the electronic permittivity in r²SCAN, and wasn't made self-consistent. Fitted to the screening in the random-phase approximation on r²SCAN's bands, its inverse range is 1.23 Å⁻¹.", "The search can still miss a lower structure. In 91 settled defects of a random sample, twelve further random starting structures at each charge that they held lowered the least energy at some Fermi level by over 0.1 eV in 11, in r²SCAN's first supercell. The median of those falls was 0.4 eV (17% of the gap), and the largest 1.9 eV. Counting unstable charges too, 27 of 424 states fell by over 0.1 eV. This record's values include no such further random structures.", "To scale any error here, 0.1 eV is 8.8% of this crystal's gap in HSE06. The tests and other runs of ours that the methods' notes cite mostly used earlier builds of the programs."], "on r²SCAN": ["Aligned by the mean electrostatic potential, HSE06's valence-band top lies 0.26 eV below r²SCAN's, and its conduction-band bottom 0.09 eV above r²SCAN's, whose gap is 0.79 eV with the supercell's settings. Unless it is said below, a deep level stays put while those edges move, so its depth changes by that edge's shift.", "With r²SCAN, VASP also relaxed the states that are stable or nearly so in a larger supercell, of 128 atoms whose images lie 15.4 Å apart, and corrected them likewise. That changed their energies by +0.19 eV at +2, +0.07 eV at 0 and −0.01 eV at −1. In that cell they and the perfect crystal were last relaxed with four k-points in place of one, which by itself changed their energies by up to 0.16 eV. The results include those changes, while the structures are the first cell's. Any other charge takes the change of the nearest one that was repeated. Counting from the valence-band top, the first cell alone gave no level in the gap.", "No positive state was found to be stable in the gap (though the crossing (+1/0) lies only 0.31 eV inside the valence band).", "At a charge of 0, with two unpaired electrons and 84% of the atoms' spin on one W, it has 4 Si at 2.44 Å, where Si had 4 Si at 2.36 Å. At a charge of −1, with one unpaired electron and 83% of the atoms' spin on one W, it has 4 Si at 2.38 to 2.40 Å, where Si had 4 Si at 2.36 Å.", "At a charge of +2 it or the atoms near it can rearrange, but the best such structure that was found misses being stable by 0.76 eV where it comes nearest: it has 4 Si at 2.39 to 2.66 Å, where Si had 4 Si at 2.36 Å, and lies 0.8 Å off the site.", "Where W has a partly filled d or f shell, its levels are less sure, since r²SCAN misplaces such a shell. At a charge of +1 a state with three unpaired electrons lay lowest in PBEsol, but had some of its charge in a band. So the one that was kept, with one unpaired electron, may be an excited state, and that charge more stable than it seems.", "At a charge of −2, where it isn't stable, the last carriers may be the band's own, which only so small a cell holds near the defect. The level (0/−1) lies inside r²SCAN's own conduction band, and would leave the gap if it moved with that edge to HSE06's. The level (0/−1) lies so near the conduction-band bottom that the charge −1 may not be stable.", "The chemical potentials rest on energies at 0 K in r²SCAN, by our DFT code, of the elements, the host and any competing phases, each relaxed within its symmetry and searched for lower magnetic states in small cells. Those phases were picked from lists of known and predicted crystals by earlier calculations and learned potentials' estimates, so one may have been missed. Unmeasured cells that seem to be only the host with a little of the guest weren't counted."], "on HSE06": ["Our DFT code then relaxed the perfect cell and seven of the defect's structures in HSE06, on the same lattice. The perfect cell's atoms hardly moved. The valence-band top is the perfect cell's highest level, moved by HSE06's step from its k-point to the true top, and the gap of 1.1 eV is HSE06's by our DFT code.", "At each structure's end our DFT code searched for a lower electronic state, with the net spin free. The atoms were held in that search, so it can miss a state that is lower only once they have moved. For the states that count it found none more than 0.03 eV lower.", "With r²SCAN, VASP also relaxed the states that are stable or nearly so in a larger supercell, of 128 atoms whose images lie 15.4 Å apart, and corrected them likewise. That changed their energies by +0.19 eV at +2, +0.07 eV at 0 and −0.01 eV at −1. In that cell they and the perfect crystal were last relaxed with four k-points in place of one, which by itself changed their energies by up to 0.16 eV. HSE06 wasn't run in that cell, and its energies at those charges are given the same changes. Any other charge takes the change of the nearest one that was repeated.", "As the Fermi level rises through the gap, the defect's charge goes from 0 to −1. (0/−1) lies 1.08 eV above the valence-band top and 0.06 eV below the conduction-band bottom. No positive state was found to be stable in the gap (though the crossing (+1/0) lies only 0.39 eV inside the valence band).", "Counting from the valence-band top, the study from r²SCAN's energies, in the same gap, has (0/−1) at 1.09 eV.", "At a charge of 0, with two unpaired electrons and 78% of the atoms' spin on one W, it has 4 Si at 2.44 Å, where Si had 4 Si at 2.36 Å. At a charge of −1, with one unpaired electron and 75% of the atoms' spin on one W, it has 4 Si at 2.39 to 2.42 Å, where Si had 4 Si at 2.36 Å.", "The defect's own relaxation in HSE06 gained 0.02 eV at +2, 0.01 eV at +1, 0.00 eV at 0, 0.01 eV at −1 and 0.00 eV at −2.", "Where W has a partly filled d or f shell, its levels are less sure, since its starting structures and spins come from semilocal functionals, and a hybrid too can misplace such a shell.", "The level (0/−1) lies so near the conduction-band bottom that the charge −1 may not be stable."], "on DD-RSH-CAM": ["Our DFT code then relaxed the perfect cell and seven of the defect's structures in DD-RSH-CAM, on the same lattice. The perfect cell's atoms hardly moved. The valence-band top is the perfect cell's highest level, moved by DD-RSH-CAM's step from its k-point to the true top, and the gap of 1.1 eV is DD-RSH-CAM's by our DFT code. DD-RSH-CAM's share of exact exchange falls from 100% at short range to 8% at long range, which is the inverse of the crystal's electronic permittivity, and is half way between at 0.4 Å.", "At each structure's end our DFT code searched for a lower electronic state, with the net spin free. The atoms were held in that search, so it can miss a state that is lower only once they have moved. For the states that count it found none more than 0.03 eV lower.", "With r²SCAN, VASP also relaxed the states that are stable or nearly so in a larger supercell, of 128 atoms whose images lie 15.4 Å apart, and corrected them likewise. That changed their energies by +0.19 eV at +2, +0.07 eV at 0 and −0.01 eV at −1. In that cell they and the perfect crystal were last relaxed with four k-points in place of one, which by itself changed their energies by up to 0.16 eV. DD-RSH-CAM wasn't run in that cell, and its energies at those charges are given the same changes. Any other charge takes the change of the nearest one that was repeated.", "As the Fermi level rises through the gap, the defect's charge goes from 0 to −1. (0/−1) lies 1.07 eV above the valence-band top and 0.02 eV below the conduction-band bottom. No positive state was found to be stable in the gap (though the crossing (+1/0) lies only 0.39 eV inside the valence band).", "Counting from the valence-band top, the study from r²SCAN's energies, in HSE06's gap of 1.1 eV, has (0/−1) at 1.09 eV. That puts (0/−1) 0.05 eV below HSE06's conduction-band bottom.", "At a charge of 0, with two unpaired electrons and 79% of the atoms' spin on one W, it has 4 Si at 2.42 to 2.45 Å, where Si had 4 Si at 2.36 Å. At a charge of −1, with one unpaired electron and 77% of the atoms' spin on one W, it has 4 Si at 2.39 to 2.42 Å, where Si had 4 Si at 2.36 Å.", "The defect's own relaxation in DD-RSH-CAM gained 0.01 eV at +2, 0.01 eV at +1, 0.00 eV at 0, 0.00 eV at −1 and 0.00 eV at −2.", "Where W has a partly filled d or f shell, its levels are less sure, since its starting structures and spins come from semilocal functionals, and a hybrid too can misplace such a shell.", "The level (0/−1) lies so near the conduction-band bottom that the charge −1 may not be stable."]}, "run_times": ["HSE06 single point, with a search for lower states, in our DFT code (54 atoms): 12 s on one H100.", "HSE06 relaxation, with a search for lower states, in our DFT code, 2 runs (54 atoms): 10 to 14 s each on one H100.", "HSE06 band edges of the host in our DFT code (2 atoms): 4 s on 16 vCPUs (AMD EPYC).", "HSE06 relaxation, with a search for lower states, in our DFT code (54 atoms): 525 s on 8 vCPUs (AMD EPYC).", "HSE06 relaxation, with a search for lower states, in our DFT code, 5 runs (54 atoms): 12 to 26 s each on one H200.", "DD-RSH-CAM single point, with a search for lower states, in our DFT code (54 atoms): 18 s on one H100.", "DD-RSH-CAM relaxation, with a search for lower states, in our DFT code, 3 runs (54 atoms): 13 to 37 s each on one H100.", "DD-RSH-CAM band edges of the host in our DFT code (2 atoms): 4 s on 16 vCPUs (AMD EPYC).", "DD-RSH-CAM relaxation, with a search for lower states, in our DFT code, 4 runs (54 atoms): 20 to 36 s each on one H200.", "DD-RSH-CAM relaxation, with a search for lower states, in our DFT code (54 atoms): 542 s on 8 vCPUs (AMD EPYC).", "HSE06 single point of a reference in our DFT code, 2 runs (1 to 2 atoms): 7 to 14 s each on 8 vCPUs (AMD EPYC).", "r²SCAN single point, with a search for lower states, in our DFT code, 3 runs (54 atoms): 35 to 57 s each on 8 vCPUs (AMD EPYC).", "r²SCAN single point of a reference in our DFT code, 2 runs (1 to 2 atoms): 2 to 4 s each on 8 vCPUs (AMD EPYC)."]}